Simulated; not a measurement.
{"formula": "Ca3BN3", "space_group": "P4/mmm", "property": "point defect", "of": {"defect": "Fe on Ca's site", "site": ["Ca", "1a", 0, 0, 0]}, "method": {"name": "HSE06 supercell at one k-point, with the atoms held where r²SCAN left them after a search in PBEsol, and corrected for its size", "program": "VASP 6.6.1, with our DFT code for the band gap and the permittivities, and pydefect 0.10.1 for the correction", "known_error": "Twelve levels of V to Ni in five semiconductors, none an oxide or halide, lay 0.2 eV too near the valence band on average and up to 0.75."}, "notes": ["VASP then ran HSE06 on four of the defect's structures and on the perfect cell, with the atoms held. Those are the states that were stable in r²SCAN or might become so, with any other spin that lay lowest in PBEsol but that neither of the two could hold, and the hybrid hasn't tested any other charge. The valence-band top is the perfect cell's highest level, moved by r²SCAN's step from its k-point to the true top, and the gap of 1.3 eV is HSE06's by our DFT code.", "Where Fe has a partly filled d or f shell, its levels are less sure, since its structures and spins come from semilocal functionals, and a hybrid too can misplace such a shell.", "An electron that might trap itself beside it wasn't sought. Only the nearest neighbours are listed, so longer bonds may be left out."], "values": {"host_band_gap_eV": 1.33, "stable_charges": [1, 0], "transition_levels": [{"charges": "+1/0", "above_valence_band_eV": 0.47, "below_conduction_band_eV": 0.85}]}, "structure": {"cell": {"a": 3.548, "c": 8.108}, "sites": [["Ca", "1a", 0, 0, 0], ["Ca", "2h", 0.5, 0.5, 0.2771], ["B", "1b", 0, 0, 0.5], ["N", "1c", 0.5, 0.5, 0], ["N", "2g", 0, 0, 0.334]], "relaxed_in": "r²SCAN", "starting_structure": "a measured one from the Crystallography Open Database"}, "ground_state": {"method": "r²SCAN", "program": "our DFT code", "energy_above_hull_meV_per_atom": 0, "magnetic_order": "none"}, "notes_on_the_results": {"notes": ["Charges from +2 to −2 were calculated, in a supercell of 56 atoms whose images lie 10.0 Å apart. There, at one mean-value k-point, away from Γ, VASP relaxed 30 defect structures with PBEsol, and then, with r²SCAN, the best at each charge that the defect held. A relaxation stops, often at its first step in the second functional, once it is predicted to gain under 4 meV more in the first or 8 meV in the second, and that gain is counted. One that runs out of steps may have up to 50 meV left. The size correction (after Kumagai and Oba) uses a static permittivity of 14.7 to 16.2 by axis. Of two sites it is on the one that is lowest at a charge of 0, by 0.07 eV in PBEsol. Its other charges were started only there, and on another site its levels may differ.", "As the Fermi level rises through the gap, the defect's charge goes from +1 to 0. (+1/0) lies 0.47 eV above the valence-band top and 0.85 eV below the conduction-band bottom. No negative state was found to be stable in the gap.", "Counting from the valence-band top, the study from r²SCAN's energies, in the same gap, has (+1/0) at 0.80 eV.", "At a charge of 0, with four unpaired electrons and 92% of the atoms' spin on one Fe, it has 3 N at 1.94 to 2.62 Å, where Ca had 6 N at 2.51 to 2.71 Å (of which 3 N are now 3.08 to 3.22 Å away), and lies 0.6 Å off the site. At a charge of +1, with three unpaired electrons and 96% of the atoms' spin on one Fe, it has 3 N at 1.84 to 1.97 Å, where Ca had 6 N at 2.51 to 2.71 Å (of which 3 N are now 3.04 to 3.27 Å away), and lies 0.5 Å off the site.", "The remaining notes are on the crystal's structure and ground state.", "At its size, the gap in r²SCAN is typically 20 to 40% too narrow, by our tests, and can be under half the real one."]}, "run_times": {"this_property": ["Our DFT code, r²SCAN single point (7 atoms, 100 k-points): 6 s on 4 vCPUs (AMD EPYC).", "Our DFT code, HSE06 single point (7 atoms, 144 k-points): 15 s on 16 vCPUs (AMD EPYC).", "Our DFT code, r²SCAN single point with band energies (7 atoms, 216 k-points, bands at 4 k-points): 6 s on 4 vCPUs (AMD EPYC).", "Our DFT code, r²SCAN DFPT Γ-point phonons, permittivity and Born charges with their ground state (7 atoms, 216 k-points, further k-points of its own for the field's response): 26 s on 16 vCPUs (AMD EPYC).", "pydefect, finite-size charge corrections, 34 runs: 2 to 3 s each on 4 vCPUs, summing to 89 s.", "Its runs, timed or not, include those on the perfect crystal, and the semilocal search for the defect's structures."]}}